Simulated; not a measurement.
{"formula": "PdPtBi4", "space_group": "P4/mmm", "property": "orbital make-up of the electronic states", "method": {"name": "r²SCAN+rVV10, with Löwdin's projections of the states", "program": "our DFT code", "known_error": "In our tests on 61 crystals, our DFT code and VASP agreed within 0.05 eV on a centre and 1 point on a share nine times in ten, but another choice of orbitals often changes a share by 10 to 60% of itself, and typically moves a centre by 0.1 eV, or by 0.3 for an early metal's d and 0.7 for a metal's p."}, "notes": ["Our DFT code projects the states on free atoms' orbitals, made orthogonal by Löwdin's method, and our own script averages over energy, so counts and shares are approximate.", "A shell's centre is the mean energy of the middle 80% of its filled states, over all its element's atoms, and its marks are the means around their 10% and 90% points. Its count includes its share of the bonds, so a formally empty shell has one too.", "Energies are from the Fermi level, and states are counted down to −12 eV, or −17 for Bi 6s and Bi 6p. A shell may have gaps between its marks, so its centre is a mean and needn't be a level. Weight in a distant band can pull a mark far out, and the centre too.", "Densities of states are of both spins, and are converged to about 5%, except beside narrow peaks and in dips. Those at the Fermi level are averaged over about 0.1 eV, so beside a steep edge they take in its tail.", "The rest of the states lies in shells that aren't named, such as most elements' outer s, or in no orbital, as between the atoms. Most metals' empty p shells aren't projected on, so their neighbours' counts and shares take in part of that weight.", "These states are calculated without spin–orbit coupling, which would split Bi 6p and Pt 5d."], "values": {"filled_shells": {"Pd 4d": {"electrons_per_atom": 9.3, "centre_eV": -3.24, "lower_mark_eV": -4.6, "upper_mark_eV": -1.9}, "Pt 5d": {"electrons_per_atom": 9.1, "centre_eV": -3.46, "lower_mark_eV": -4.8, "upper_mark_eV": -1.9}, "Bi 6s": {"electrons_per_atom": 1.9, "centre_eV": -10.88, "lower_mark_eV": -12.7, "upper_mark_eV": -4.1}, "Bi 6p": {"electrons_per_atom": 3.1, "centre_eV": -3.32, "lower_mark_eV": -7.0, "upper_mark_eV": -0.7}}, "states_at_the_fermi_level_per_eV_per_atom": 0.33, "mean_states_per_eV_per_atom_in_ranges_from_the_fermi_level": {"−1.5 to 0 eV": 0.54, "−0.3 to 0 eV": 0.31, "0 to 0.3 eV": 0.33, "0 to 1.5 eV": 0.31}, "shares_at_the_fermi_level_percent": {"Bi 6p": 63, "Pt 5d": 11, "Bi 6s": 10, "Pd 4d": 9, "the rest": 7}, "states_at_the_fermi_level_per_eV_per_atom_of_its_element": {"Pd 4d": 0.19, "Pt 5d": 0.21, "Bi 6s": 0.048, "Bi 6p": 0.31}}, "structure": {"cell": {"a": 4.785, "c": 6.782}, "sites": [["Pd", "1a", 0, 0, 0], ["Pt", "1d", 0.5, 0.5, 0.5], ["Bi", "4i", 0, 0.5, 0.251]], "relaxed_in": "r²SCAN+rVV10", "starting_structure": "a calculated one from the Open Quantum Materials Database"}, "ground_state": {"method": "r²SCAN+rVV10", "program": "our DFT code", "energy_above_hull_meV_per_atom": 36, "magnetic_order": "none"}, "notes_on_the_results": {"notes": ["Within 1.5 eV of the Fermi level the density of states, per eV and atom and averaged over about 0.1 eV, is highest (0.83) at −1.10 eV. Within 1.5 eV of the Fermi level it is lowest (0.28) at +0.95 eV.", "The remaining notes are on the crystal's structure and ground state.", "Another structure of this formula, one from Alexandria in space group P2_1/c, lies 21 meV per atom below the crystal."]}, "run_times": {"this_property": ["Our DFT code, r²SCAN+rVV10 single point with density of states (6 atoms, 384 k-points, 1,960-point k-mesh for the density of states): 11 s on 16 vCPUs (AMD EPYC)."]}}